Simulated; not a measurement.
{"material": "amorphous Ti₀.₈Al₀.₂O₁.₉ on GaN", "family": "amorphous insulators on GaN and silicon carbide", "design": {"channel": "GaN", "host": "Ti", "guest": "Al", "share": 0.2, "nitrogen": 0}, "what": "one cell of amorphous Ti₀.₈Al₀.₂O₁.₉", "formula": "Al8Ti32O76", "method": "Quenched from the melt with the learned potential PET-MAD, which also gave the vibrations, and relaxed with its cell in r²SCAN (our DFT code). The gap with vibrations is from one snapshot, so its difference from the gap at rest is noisy. A gap is at Γ. It passes over one filled level for every 20 anions, and up to as many empty ones that are spread over fewer than ten atoms. The number of empty levels that are passed over is 0 in r²SCAN, 0 in HSE06, and in dielectric-dependent PBE0 0 at rest and 1 in the snapshot. So those four gaps may not all end on the same level. With no empty level passed over in each, and the same filled ones, the gaps would be 3.22, 4.41, 5.10 and 4.82 eV. Our DFT code is version 0.2.0, and VASP is version 6.6.1, in our patched build r10. PET-MAD gives forces in two ways, as the gradient of its energy and by a quicker direct prediction, which needn't agree with it. This cell was quenched with the gradient, and the glasses in the method's own check against measurements with the direct forces. The optical permittivity is from r²SCAN in VASP.", "check_against_measurements": {"summary": "Barriers for holes were compared with 18 photoemission values from three groups, mostly of simple oxides on GaN. A change of insulator within one group's values was 0.63 eV off, against 1.03 eV for predicting no change, but among the metal oxides alone it was hardly better than predicting no change. Barriers for electrons failed the same check (1.6 eV off, no better than no change), and oxynitrides, the interface's own dipole and the other properties are unchecked.", "properties": {"barrier for holes": {"bar": "missed, with an error in a change of 0.63 eV, where 0.5 was allowed and predicting no change gives 1.03", "least_change_taken_as_resolved": "0.65 eV"}}, "failed": {"barrier for electrons": "an error in a change of 1.63 eV, against a bar of 0.50 and 1.60 for predicting no change"}}, "known_limit": "Against 12 measured cases on GaN and SiC, ten of this method's conduction edges were within about 0.8 eV, as often high as low. MgO's was about 3 eV too low, and that of an oxide of Al and Ti 1.5 eV too high. So a change in the barrier for electrons between insulators was no better than predicting none.", "caveats": ["By our own rule, a cell is partly crystallised if its cations' strongest Bragg peak is over half a perfect crystal's. Glassy ones have 0.15 to 0.4 of it, and some lie between.", "The hybrid's gaps of these glasses can miss those of real films by about 2 eV either way. Silica's is 9.9 eV against a measured 8.9 (Afanas'ev and Stesmans, 2000), and MgO's barriers on GaN are 2.3 eV for holes and 0.1 for electrons, against a measured 1.2 and 2.8 (Supardan and colleagues, 2019)."], "quench_ps": 14.7, "partly_crystallised": false, "density_g_cm3": 3.211, "optical_permittivity_zz": 4.148, "gap_ev": {"r2scan": 3.217, "hse06": 4.415, "dielectric_dependent_pbe0": 5.099, "dielectric_dependent_pbe0_with_vibrations": 4.936}, "cations": {"Al": {"anions_around": 4.625, "median_bond_angstrom": 1.81}, "Ti": {"anions_around": 5.344, "median_bond_angstrom": 1.912}}, "largest_force_left_ev_angstrom": 0.047, "structure_from_learned_potential": {"lattice_angstrom": [[11.545, 0.0, 0.0], [0.0, 11.545, 0.0], [0.0, 0.0, 11.545]], "sites_fractional": [["O", 0.4753, 0.755, 0.3353], ["O", 0.0289, 0.5517, 0.5208], ["O", 0.186, 0.1656, 0.3365], ["O", 0.5136, 0.9091, 0.7125], ["Ti", 0.7281, 0.6777, 0.7234], ["Ti", 0.4718, 0.9328, 0.3341], ["Al", 0.9402, 0.9147, 0.5227], ["Ti", 0.211, 0.0534, 0.4355], ["O", 0.3166, 0.3154, 0.5796], ["O", 0.069, 0.5873, 0.2286], ["O", 0.0188, 0.2817, 0.4652], ["Ti", 0.8792, 0.8989, 0.819], ["O", 0.7789, 0.9776, 0.1747], ["O", 0.8688, 0.4761, 0.1509], ["Al", 0.1023, 0.8494, 0.7416], ["Ti", 0.3961, 0.9526, 0.0362], ["Al", 0.1871, 0.5278, 0.5062], ["O", 0.3386, 0.6805, 0.7741], ["O", 0.8646, 0.1626, 0.6138], ["Ti", 0.2372, 0.3956, 0.9737], ["O", 0.0383, 0.3314, 0.2193], ["Ti", 0.015, 0.3098, 0.8489], ["O", 0.6789, 0.5301, 0.7355], ["Ti", 0.7553, 0.1668, 0.8957], ["O", 0.6082, 0.5934, 0.1637], ["O", 0.5511, 0.3105, 0.6406], ["Ti", 0.0188, 0.1729, 0.5686], ["O", 0.5708, 0.0238, 0.2579], ["O", 0.2132, 0.4673, 0.1283], ["O", 0.8518, 0.7184, 0.8284], ["O", 0.4393, 0.6838, 0.0512], ["O", 0.4693, 0.094, 0.0631], ["O", 0.3675, 0.0209, 0.4049], ["Ti", 0.4376, 0.413, 0.5338], ["O", 0.6472, 0.7473, 0.6025], ["O", 0.2368, 0.8925, 0.6906], ["O", 0.4021, 0.7529, 0.5712], ["O", 0.0422, 0.8194, 0.1966], ["O", 0.0576, 0.9283, 0.8649], ["Ti", 0.7114, 0.4884, 0.4421], ["Ti", 0.3742, 0.8274, 0.7111], ["Ti", 0.4831, 0.2485, 0.0236], ["O", 0.3977, 0.858, 0.8969], ["Ti", 0.5894, 0.6223, 0.9892], ["O", 0.2447, 0.7086, 0.2099], ["O", 0.8801, 0.266, 0.9072], ["O", 0.6816, 0.1684, 0.0385], ["O", 0.7487, 0.5851, 0.9997], ["Ti", 0.2337, 0.5394, 0.2678], ["O", 0.0752, 0.3883, 0.9831], ["Ti", 0.5301, 0.1629, 0.7428], ["Ti", 0.6391, 0.0297, 0.1142], ["Ti", 0.9063, 0.9053, 0.1315], ["O", 0.6078, 0.0659, 0.8415], ["O", 0.1955, 0.6509, 0.4103], ["O", 0.2495, 0.3612, 0.8101], ["O", 0.9991, 0.0225, 0.0901], ["O", 0.5175, 0.2815, 0.8691], ["Ti", 0.7685, 0.5825, 0.2], ["Al", 0.4046, 0.7141, 0.2032], ["O", 0.1916, 0.125, 0.5787], ["Ti", 0.567, 0.4208, 0.7742], ["O", 0.3958, 0.5563, 0.2479], ["Ti", 0.02, 0.573, 0.6908], ["O", 0.287, 0.5404, 0.9193], ["O", 0.1855, 0.8958, 0.3889], ["O", 0.4378, 0.4801, 0.7089], ["O", 0.686, 0.446, 0.2954], ["Ti", 0.1055, 0.039, 0.9725], ["O", 0.8465, 0.0432, 0.8675], ["O", 0.8346, 0.7223, 0.1539], ["O", 0.9684, 0.8926, 0.6731], ["Ti", 0.1093, 0.7049, 0.1101], ["Ti", 0.5252, 0.4502, 0.2524], ["O", 0.3752, 0.144, 0.74], ["O", 0.332, 0.2834, 0.0248], ["Al", 0.2968, 0.5184, 0.7614], ["O", 0.345, 0.5266, 0.5048], ["O", 0.5932, 0.9175, 0.0113], ["O", 0.0775, 0.7014, 0.754], ["O", 0.8773, 0.8525, 0.9843], ["Ti", 0.0247, 0.4522, 0.1312], ["Al", 0.9182, 0.6474, 0.4803], ["Ti", 0.3299, 0.7036, 0.9343], ["Al", 0.5938, 0.8956, 0.8509], ["Ti", 0.1212, 0.7716, 0.3452], ["Ti", 0.2511, 0.2358, 0.6915], ["O", 0.7524, 0.3617, 0.5205], ["O", 0.4838, 0.3732, 0.3833], ["O", 0.8592, 0.6404, 0.6218], ["O", 0.0096, 0.621, 0.0145], ["Ti", 0.7272, 0.2329, 0.6114], ["O", 0.0256, 0.0315, 0.479], ["O", 0.4041, 0.8772, 0.1767], ["Ti", 0.6564, 0.9308, 0.5945], ["O", 0.2525, 0.0047, 0.0242], ["O", 0.6114, 0.7312, 0.8666], ["O", 0.5778, 0.5604, 0.4871], ["O", 0.1992, 0.76, 0.9905], ["O", 0.0751, 0.2494, 0.7052], ["Al", 0.1108, 0.2969, 0.3464], ["O", 0.5394, 0.4983, 0.9204], ["O", 0.1816, 0.5233, 0.661], ["O", 0.5244, 0.3479, 0.138], ["O", 0.1072, 0.177, 0.9113], ["Ti", 0.5246, 0.7221, 0.4897], ["O", 0.1893, 0.4275, 0.378], ["O", 0.8141, 0.6012, 0.3783], ["Ti", 0.867, 0.684, 0.9871], ["O", 0.7901, 0.9313, 0.5223], ["O", 0.9803, 0.784, 0.4425], ["O", 0.563, 0.8912, 0.4676], ["O", 0.7298, 0.888, 0.7545], ["O", 0.9791, 0.4557, 0.7824], ["O", 0.7084, 0.2601, 0.7675], ["O", 0.628, 0.0985, 0.6089]]}, "structure_after_r2scan": {"lattice_angstrom": [[11.654, 0.121, 0.302], [0.121, 11.24, 0.033], [0.302, 0.033, 11.709]], "sites_fractional": [["O", 0.4822, 0.7453, 0.33], ["O", 0.0362, 0.5496, 0.5323], ["O", 0.1982, 0.165, 0.3448], ["O", 0.5104, 0.9138, 0.7055], ["Ti", 0.7265, 0.6774, 0.7233], ["Ti", 0.4755, 0.927, 0.3326], ["Al", 0.9444, 0.9127, 0.5295], ["Ti", 0.2117, 0.0479, 0.4411], ["O", 0.3196, 0.3159, 0.5867], ["O", 0.0616, 0.5887, 0.244], ["O", 0.0198, 0.284, 0.4719], ["Ti", 0.8677, 0.8911, 0.816], ["O", 0.7753, 0.9791, 0.1645], ["O", 0.8707, 0.4661, 0.15], ["Al", 0.1026, 0.8581, 0.7426], ["Ti", 0.395, 0.9573, 0.0452], ["Al", 0.1931, 0.5316, 0.5099], ["O", 0.3457, 0.6933, 0.7664], ["O", 0.8658, 0.1595, 0.6255], ["Ti", 0.2352, 0.4074, 0.9688], ["O", 0.0603, 0.3352, 0.2271], ["Ti", 0.0175, 0.3138, 0.8571], ["O", 0.6787, 0.5269, 0.7329], ["Ti", 0.7526, 0.1756, 0.8895], ["O", 0.5928, 0.5899, 0.1556], ["O", 0.5523, 0.3001, 0.6412], ["Ti", 0.0195, 0.1762, 0.5786], ["O", 0.5642, 0.0282, 0.2526], ["O", 0.1985, 0.514, 0.1084], ["O", 0.8417, 0.7135, 0.836], ["O", 0.4359, 0.6831, 0.0479], ["O", 0.4626, 0.1018, 0.0648], ["O", 0.3676, 0.0039, 0.4184], ["Ti", 0.4414, 0.4131, 0.5365], ["O", 0.6447, 0.7408, 0.6013], ["O", 0.2328, 0.8986, 0.678], ["O", 0.4015, 0.7585, 0.5558], ["O", 0.0387, 0.8105, 0.188], ["O", 0.0643, 0.9381, 0.8654], ["Ti", 0.7123, 0.4795, 0.4345], ["Ti", 0.373, 0.8345, 0.6905], ["Ti", 0.4805, 0.2565, 0.0199], ["O", 0.4117, 0.8714, 0.902], ["Ti", 0.5856, 0.6132, 0.9871], ["O", 0.2442, 0.7136, 0.2109], ["O", 0.8811, 0.2636, 0.909], ["O", 0.6709, 0.1751, 0.0273], ["O", 0.7473, 0.5785, 0.0054], ["Ti", 0.2252, 0.5426, 0.2717], ["O", 0.0757, 0.3882, 0.9913], ["Ti", 0.5175, 0.1488, 0.7389], ["Ti", 0.6375, 0.0314, 0.1093], ["Ti", 0.9078, 0.905, 0.1267], ["O", 0.5967, 0.0617, 0.8395], ["O", 0.1962, 0.6505, 0.4047], ["O", 0.247, 0.3669, 0.8112], ["O", 0.9958, 0.0271, 0.0865], ["O", 0.5046, 0.2738, 0.8604], ["Ti", 0.7544, 0.5731, 0.1749], ["Al", 0.4046, 0.7097, 0.2025], ["O", 0.1901, 0.127, 0.583], ["Ti", 0.5685, 0.4123, 0.7714], ["O", 0.3874, 0.5481, 0.2452], ["Ti", 0.0244, 0.58, 0.6988], ["O", 0.2978, 0.5491, 0.9089], ["O", 0.1765, 0.9022, 0.3673], ["O", 0.4434, 0.4812, 0.7061], ["O", 0.6835, 0.4542, 0.2864], ["Ti", 0.1101, 0.0405, 0.9726], ["O", 0.8316, 0.0388, 0.8636], ["O", 0.8236, 0.7174, 0.1499], ["O", 0.9673, 0.895, 0.6789], ["Ti", 0.1213, 0.6908, 0.1036], ["Ti", 0.5217, 0.4458, 0.2533], ["O", 0.3636, 0.1324, 0.7421], ["O", 0.3312, 0.3044, 0.0329], ["Al", 0.3017, 0.5243, 0.7565], ["O", 0.3493, 0.5295, 0.5064], ["O", 0.5945, 0.9173, 0.0131], ["O", 0.0759, 0.7087, 0.7658], ["O", 0.8857, 0.8508, 0.9816], ["Ti", 0.0259, 0.4552, 0.1393], ["Al", 0.9227, 0.6411, 0.4902], ["Ti", 0.3407, 0.7133, 0.9278], ["Al", 0.5765, 0.8944, 0.8522], ["Ti", 0.115, 0.7726, 0.3339], ["Ti", 0.2464, 0.2332, 0.6948], ["O", 0.7523, 0.3457, 0.5083], ["O", 0.4904, 0.3684, 0.3869], ["O", 0.868, 0.6497, 0.634], ["O", 0.0111, 0.6213, 0.0178], ["Ti", 0.7264, 0.2285, 0.6139], ["O", 0.0325, 0.0307, 0.4905], ["O", 0.4048, 0.8767, 0.183], ["Ti", 0.658, 0.9209, 0.5887], ["O", 0.2508, 0.0055, 0.0323], ["O", 0.6016, 0.7247, 0.8666], ["O", 0.5785, 0.5531, 0.4896], ["O", 0.2077, 0.7649, 0.9887], ["O", 0.0728, 0.258, 0.7094], ["Al", 0.1179, 0.2976, 0.3559], ["O", 0.5446, 0.4809, 0.9238], ["O", 0.1874, 0.5342, 0.6635], ["O", 0.526, 0.3404, 0.142], ["O", 0.117, 0.1812, 0.9079], ["Ti", 0.531, 0.7182, 0.4823], ["O", 0.1979, 0.4265, 0.3849], ["O", 0.8179, 0.5911, 0.4028], ["Ti", 0.8698, 0.6821, 0.9882], ["O", 0.7965, 0.9272, 0.5239], ["O", 0.9835, 0.7809, 0.4471], ["O", 0.5762, 0.885, 0.4565], ["O", 0.7235, 0.8772, 0.7524], ["O", 0.9822, 0.4656, 0.7967], ["O", 0.7091, 0.2752, 0.7676], ["O", 0.6324, 0.0914, 0.6107]]}, "run_times": ["r²SCAN and HSE06 on the channel's crystal in our DFT code (4 atoms): 11 s on 16 vCPUs (Intel Xeon).", "melt and quench of the insulator on the channel with PET-MAD, 10 runs (293 atoms): 1,345 to 2,714 s each on 16 vCPUs (AMD EPYC, Intel Xeon).", "r²SCAN relaxation of the stack in our DFT code, 10 runs (383 atoms): 422 to 1,247 s each on 16 vCPUs (AMD EPYC, Intel Xeon).", "melt, quench and vibrations of the glass with PET-MAD, on its energy's gradient, 6 runs (116 atoms): 3,878 to 4,154 s each on 4 vCPUs (AMD EPYC).", "r²SCAN relaxation of the glass in our DFT code, 6 runs (116 atoms): 166 to 371 s each on 16 vCPUs (AMD EPYC).", "levels of the glass in our DFT code, once with HSE06 and twice with dielectric-dependent PBE0, 6 runs (116 atoms): 384 to 989 s each on 16 vCPUs (AMD EPYC, Intel Xeon)."]}